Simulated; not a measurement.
{"material": "amorphous Al₀.₅Y₀.₅O₀.₉₁N₀.₃₉ on GaN", "family": "amorphous insulators on GaN and silicon carbide", "design": {"channel": "GaN", "host": "Al", "guest": "Y", "share": 0.5, "nitrogen": 0.3}, "what": "one periodic stack of amorphous Al₀.₅Y₀.₅O₀.₉₁N₀.₃₉ and GaN(0001), with two interfaces", "formula": "Al26Ga120Y26H18N142O54", "method": "Quenched from the melt with the learned potential PET-MAD, and partly relaxed in r²SCAN with the channel's inner planes held. The barriers use this stack's line-up, HSE06 edges for the channel, and dielectric-dependent PBE0 edges for the vibrating glass. The channel is two mirrored halves, whose backs are capped with hydrogen and face each other across a gap.", "check_against_measurements": {"summary": "Barriers for holes were compared with 18 photoemission values from three groups, mostly of simple oxides on GaN. A change of insulator within one group's values was 0.63 eV off, against 1.03 eV for predicting no change, but among the metal oxides alone it was hardly better than predicting no change. Barriers for electrons failed the same check (1.6 eV off, no better than no change), and oxynitrides, the interface's own dipole and the other properties are unchecked.", "properties": {"barrier for holes": {"bar": "missed, with an error in a change of 0.63 eV, where 0.5 was allowed and predicting no change gives 1.03", "least_change_taken_as_resolved": "0.65 eV"}}, "failed": {"barrier for electrons": "an error in a change of 1.63 eV, against a bar of 0.50 and 1.60 for predicting no change"}}, "known_limit": "Against 12 measured cases on GaN and SiC, ten of this method's conduction edges were within about 0.8 eV, as often high as low. MgO's was about 3 eV too low, and that of an oxide of Al and Ti 1.5 eV too high. So a change in the barrier for electrons between insulators was no better than predicting none.", "caveats": ["By our own rule, a cell is partly crystallised if its cations' strongest Bragg peak is over half a perfect crystal's. Glassy ones have 0.15 to 0.4 of it, and some lie between.", "The hybrid's gaps of these glasses can miss those of real films by about 2 eV either way. Silica's is 9.9 eV against a measured 8.9 (Afanas'ev and Stesmans, 2000), and MgO's barriers on GaN are 2.3 eV for holes and 0.1 for electrons, against a measured 1.2 and 2.8 (Supardan and colleagues, 2019)."], "against_photoemission": "This very pair wasn't compared. In the check's Al₂O₃ on GaN, the insulator's conduction edge over the channel's valence edge is 0.13 eV above the median of 3 series of measurements (whose values span 0.8 eV), and the barrier for holes is within 0.1 eV of the median of 2 series of measurements (whose values span 0.8 eV). In the check's Al₀.₆₄Ti₀.₃₆O₁.₆₈ on GaN, the insulator's conduction edge over the channel's valence edge is 1.55 eV above one group's measured value, and the barrier for holes is 0.66 eV above one group's measured value. Nitrogen moves the valence edge, and this design may miss by another amount.", "quench_ps": 13.8, "partly_crystallised": false, "strongest_bragg_peak_of_the_cations": 0.253, "barriers_ev": {"electrons": 1.641, "holes": -0.231}, "r2scan_gap_at_one_k_point_ev": 1.228, "largest_force_left_ev_angstrom": 0.06, "structure_from_learned_potential": {"lattice_angstrom": [[9.567, 5.524, 0.0], [-9.567, 5.524, 0.0], [0.0, 0.0, 47.3]], "sites_fractional": [["Ga", 0.0087, 0.5013, 0.5929], ["Ga", 0.1631, 0.8303, 0.5914], ["Ga", 0.9993, 0.9988, 0.5991], ["Ga", 0.1659, 0.3285, 0.5907], ["Ga", 0.3349, 0.6686, 0.5906], ["Ga", 0.3322, 0.1641, 0.5933], ["Ga", 0.4995, 0.4977, 0.594], ["Ga", 0.6686, 0.8332, 0.5867], ["Ga", 0.4995, 0.0033, 0.5926], ["Ga", 0.6701, 0.3371, 0.5911], ["Ga", 0.8374, 0.6656, 0.5968], ["Ga", 0.8333, 0.1691, 0.5956], ["N", 0.1697, 0.6681, 0.5779], ["N", 0.3326, 1.0, 0.579], ["N", 0.1651, 0.1612, 0.5801], ["N", 0.334, 0.4986, 0.5791], ["N", 0.503, 0.8376, 0.5794], ["N", 0.498, 0.3315, 0.5801], ["N", 0.6673, 0.6644, 0.5807], ["N", 0.8354, 0.0022, 0.5813], ["N", 0.6677, 0.1667, 0.5797], ["N", 0.8395, 0.5025, 0.5789], ["N", 0.9968, 0.8348, 0.5808], ["N", 0.9999, 0.3296, 0.5794], ["Ga", 0.1661, 0.6664, 0.5374], ["Ga", 0.333, 0.0002, 0.538], ["Ga", 0.166, 0.1646, 0.5387], ["Ga", 0.3336, 0.4993, 0.538], ["Ga", 0.4994, 0.8342, 0.5373], ["Ga", 0.4992, 0.3326, 0.5384], ["Ga", 0.6673, 0.6644, 0.5382], ["Ga", 0.8366, 0.0029, 0.5387], ["Ga", 0.6675, 0.1668, 0.5384], ["Ga", 0.8349, 0.5013, 0.5384], ["Ga", 0.9986, 0.8338, 0.5394], ["Ga", 0.9995, 0.3331, 0.5382], ["N", 0.0, 0.5, 0.5247], ["N", 0.1667, 0.8333, 0.5247], ["N", 0.0, 0.0, 0.5247], ["N", 0.1667, 0.3333, 0.5247], ["N", 0.3333, 0.6667, 0.5247], ["N", 0.3333, 0.1667, 0.5247], ["N", 0.5, 0.5, 0.5247], ["N", 0.6667, 0.8333, 0.5247], ["N", 0.5, 0.0, 0.5247], ["N", 0.6667, 0.3333, 0.5247], ["N", 0.8333, 0.6667, 0.5247], ["N", 0.8333, 0.1667, 0.5247], ["Ga", 0.0, 0.5, 0.4834], ["Ga", 0.1667, 0.8333, 0.4834], ["Ga", 0.0, 0.0, 0.4834], ["Ga", 0.1667, 0.3333, 0.4834], ["Ga", 0.3333, 0.6667, 0.4834], ["Ga", 0.3333, 0.1667, 0.4834], ["Ga", 0.5, 0.5, 0.4834], ["Ga", 0.6667, 0.8333, 0.4834], ["Ga", 0.5, 0.0, 0.4834], ["Ga", 0.6667, 0.3333, 0.4834], ["Ga", 0.8333, 0.6667, 0.4834], ["Ga", 0.8333, 0.1667, 0.4834], ["N", 0.1667, 0.6667, 0.4698], ["N", 0.3333, 1.0, 0.4698], ["N", 0.1667, 0.1667, 0.4698], ["N", 0.3333, 0.5, 0.4698], ["N", 0.5, 0.8333, 0.4698], ["N", 0.5, 0.3333, 0.4698], ["N", 0.6667, 0.6667, 0.4698], ["N", 0.8333, 1.0, 0.4698], ["N", 0.6667, 0.1667, 0.4698], ["N", 0.8333, 0.5, 0.4698], ["N", 0.0, 0.8333, 0.4698], ["N", 1.0, 0.3333, 0.4698], ["Ga", 0.1667, 0.6667, 0.4285], ["Ga", 0.3333, 1.0, 0.4285], ["Ga", 0.1667, 0.1667, 0.4285], ["Ga", 0.3333, 0.5, 0.4285], ["Ga", 0.5, 0.8333, 0.4285], ["Ga", 0.5, 0.3333, 0.4285], ["Ga", 0.6667, 0.6667, 0.4285], ["Ga", 0.8333, 1.0, 0.4285], ["Ga", 0.6667, 0.1667, 0.4285], ["Ga", 0.8333, 0.5, 0.4285], ["Ga", 0.0, 0.8333, 0.4285], ["Ga", 1.0, 0.3333, 0.4285], ["N", 0.0, 0.5, 0.4149], ["N", 0.1667, 0.8333, 0.4149], ["N", 0.0, 0.0, 0.4149], ["N", 0.1667, 0.3333, 0.4149], ["N", 0.3333, 0.6667, 0.4149], ["N", 0.3333, 0.1667, 0.4149], ["N", 0.5, 0.5, 0.4149], ["N", 0.6667, 0.8333, 0.4149], ["N", 0.5, 0.0, 0.4149], ["N", 0.6667, 0.3333, 0.4149], ["N", 0.8333, 0.6667, 0.4149], ["N", 0.8333, 0.1667, 0.4149], ["Ga", 0.0, 0.5, 0.3736], ["Ga", 0.1667, 0.8333, 0.3736], ["Ga", 0.0, 0.0, 0.3736], ["Ga", 0.1667, 0.3333, 0.3736], ["Ga", 0.3333, 0.6667, 0.3736], ["Ga", 0.3333, 0.1667, 0.3736], ["Ga", 0.5, 0.5, 0.3736], ["Ga", 0.6667, 0.8333, 0.3736], ["Ga", 0.5, 0.0, 0.3736], ["Ga", 0.6667, 0.3333, 0.3736], ["Ga", 0.8333, 0.6667, 0.3736], ["Ga", 0.8333, 0.1667, 0.3736], ["N", 0.1667, 0.6667, 0.36], ["N", 0.3333, 1.0, 0.36], ["N", 0.1667, 0.1667, 0.36], ["N", 0.3333, 0.5, 0.36], ["N", 0.5, 0.8333, 0.36], ["N", 0.5, 0.3333, 0.36], ["N", 0.6667, 0.6667, 0.36], ["N", 0.8333, 1.0, 0.36], ["N", 0.6667, 0.1667, 0.36], ["N", 0.8333, 0.5, 0.36], ["N", 0.0, 0.8333, 0.36], ["N", 1.0, 0.3333, 0.36], ["H", 0.3333, 1.0, 0.3385], ["H", 0.1667, 0.1667, 0.3385], ["H", 0.3333, 0.5, 0.3385], ["H", 0.5, 0.8333, 0.3385], ["H", 0.6667, 0.6667, 0.3385], ["H", 0.6667, 0.1667, 0.3385], ["H", 0.8333, 0.5, 0.3385], ["H", 0.0, 0.8333, 0.3385], ["H", 1.0, 0.3333, 0.3385], ["Ga", 0.0015, 0.5028, 0.0051], ["Ga", 0.1745, 0.838, 0.9937], ["Ga", 0.0012, 0.0002, 0.0004], ["Ga", 0.1701, 0.333, 0.9992], ["Ga", 0.3309, 0.6653, 0.0079], ["Ga", 0.3314, 0.1554, 0.9988], ["Ga", 0.4973, 0.4948, 0.9959], ["Ga", 0.6653, 0.8305, 0.0074], ["Ga", 0.5091, 0.005, 0.9978], ["Ga", 0.6701, 0.3391, 0.9988], ["Ga", 0.8405, 0.6701, 0.999], ["Ga", 0.8365, 0.1758, 0.0034], ["N", 0.1694, 0.674, 0.0143], ["N", 0.3381, 0.9935, 0.013], ["N", 0.1682, 0.167, 0.0131], ["N", 0.3362, 0.4999, 0.013], ["N", 0.4997, 0.8326, 0.0143], ["N", 0.4982, 0.3322, 0.0129], ["N", 0.6659, 0.6629, 0.0121], ["N", 0.8316, 0.0017, 0.0133], ["N", 0.6693, 0.1721, 0.0145], ["N", 0.8331, 0.5027, 0.0146], ["N", 0.007, 0.8364, 0.0125], ["N", 0.0068, 0.3352, 0.0154], ["Ga", 0.166, 0.6696, 0.0559], ["Ga", 0.3331, 0.9986, 0.0539], ["Ga", 0.1681, 0.167, 0.0545], ["Ga", 0.3341, 0.4975, 0.0553], ["Ga", 0.5, 0.8356, 0.0566], ["Ga", 0.4996, 0.3322, 0.0539], ["Ga", 0.6663, 0.663, 0.0549], ["Ga", 0.8354, 0.0019, 0.056], ["Ga", 0.6659, 0.1678, 0.0552], ["Ga", 0.8313, 0.4994, 0.0554], ["Ga", 0.0021, 0.8335, 0.0539], ["Ga", 0.0018, 0.3335, 0.056], ["N", 0.0, 0.5, 0.0684], ["N", 0.1667, 0.8333, 0.0684], ["N", 0.0, 0.0, 0.0684], ["N", 0.1667, 0.3333, 0.0684], ["N", 0.3333, 0.6667, 0.0684], ["N", 0.3333, 0.1667, 0.0684], ["N", 0.5, 0.5, 0.0684], ["N", 0.6667, 0.8333, 0.0684], ["N", 0.5, 0.0, 0.0684], ["N", 0.6667, 0.3333, 0.0684], ["N", 0.8333, 0.6667, 0.0684], ["N", 0.8333, 0.1667, 0.0684], ["Ga", 0.0, 0.5, 0.1098], ["Ga", 0.1667, 0.8333, 0.1098], ["Ga", 0.0, 0.0, 0.1098], ["Ga", 0.1667, 0.3333, 0.1098], ["Ga", 0.3333, 0.6667, 0.1098], ["Ga", 0.3333, 0.1667, 0.1098], ["Ga", 0.5, 0.5, 0.1098], ["Ga", 0.6667, 0.8333, 0.1098], ["Ga", 0.5, 0.0, 0.1098], ["Ga", 0.6667, 0.3333, 0.1098], ["Ga", 0.8333, 0.6667, 0.1098], ["Ga", 0.8333, 0.1667, 0.1098], ["N", 0.1667, 0.6667, 0.1234], ["N", 0.3333, 1.0, 0.1234], ["N", 0.1667, 0.1667, 0.1234], ["N", 0.3333, 0.5, 0.1234], ["N", 0.5, 0.8333, 0.1234], ["N", 0.5, 0.3333, 0.1234], ["N", 0.6667, 0.6667, 0.1234], ["N", 0.8333, 1.0, 0.1234], ["N", 0.6667, 0.1667, 0.1234], ["N", 0.8333, 0.5, 0.1234], ["N", 0.0, 0.8333, 0.1234], ["N", 1.0, 0.3333, 0.1234], ["Ga", 0.1667, 0.6667, 0.1647], ["Ga", 0.3333, 1.0, 0.1647], ["Ga", 0.1667, 0.1667, 0.1647], ["Ga", 0.3333, 0.5, 0.1647], ["Ga", 0.5, 0.8333, 0.1647], ["Ga", 0.5, 0.3333, 0.1647], ["Ga", 0.6667, 0.6667, 0.1647], ["Ga", 0.8333, 1.0, 0.1647], ["Ga", 0.6667, 0.1667, 0.1647], ["Ga", 0.8333, 0.5, 0.1647], ["Ga", 0.0, 0.8333, 0.1647], ["Ga", 1.0, 0.3333, 0.1647], ["N", 0.0, 0.5, 0.1783], ["N", 0.1667, 0.8333, 0.1783], ["N", 0.0, 0.0, 0.1783], ["N", 0.1667, 0.3333, 0.1783], ["N", 0.3333, 0.6667, 0.1783], ["N", 0.3333, 0.1667, 0.1783], ["N", 0.5, 0.5, 0.1783], ["N", 0.6667, 0.8333, 0.1783], ["N", 0.5, 0.0, 0.1783], ["N", 0.6667, 0.3333, 0.1783], ["N", 0.8333, 0.6667, 0.1783], ["N", 0.8333, 0.1667, 0.1783], ["Ga", 0.0, 0.5, 0.2196], ["Ga", 0.1667, 0.8333, 0.2196], ["Ga", 0.0, 0.0, 0.2196], ["Ga", 0.1667, 0.3333, 0.2196], ["Ga", 0.3333, 0.6667, 0.2196], ["Ga", 0.3333, 0.1667, 0.2196], ["Ga", 0.5, 0.5, 0.2196], ["Ga", 0.6667, 0.8333, 0.2196], ["Ga", 0.5, 0.0, 0.2196], ["Ga", 0.6667, 0.3333, 0.2196], ["Ga", 0.8333, 0.6667, 0.2196], ["Ga", 0.8333, 0.1667, 0.2196], ["N", 0.1667, 0.6667, 0.2332], ["N", 0.3333, 1.0, 0.2332], ["N", 0.1667, 0.1667, 0.2332], ["N", 0.3333, 0.5, 0.2332], ["N", 0.5, 0.8333, 0.2332], ["N", 0.5, 0.3333, 0.2332], ["N", 0.6667, 0.6667, 0.2332], ["N", 0.8333, 1.0, 0.2332], ["N", 0.6667, 0.1667, 0.2332], ["N", 0.8333, 0.5, 0.2332], ["N", 0.0, 0.8333, 0.2332], ["N", 1.0, 0.3333, 0.2332], ["H", 0.3333, 1.0, 0.2547], ["H", 0.1667, 0.1667, 0.2547], ["H", 0.3333, 0.5, 0.2547], ["H", 0.5, 0.8333, 0.2547], ["H", 0.6667, 0.6667, 0.2547], ["H", 0.6667, 0.1667, 0.2547], ["H", 0.8333, 0.5, 0.2547], ["H", 0.0, 0.8333, 0.2547], ["H", 1.0, 0.3333, 0.2547], ["Y", 0.617, 0.5048, 0.6691], ["O", 0.3457, 0.6607, 0.6292], ["Y", 0.4626, 0.0148, 0.805], ["O", 0.7598, 0.9524, 0.7253], ["Y", 0.715, 0.1284, 0.7307], ["O", 0.4197, 0.2335, 0.7459], ["O", 0.3923, 0.5753, 0.8332], ["O", 0.8477, 0.6717, 0.9608], ["N", 0.0016, 0.9143, 0.8232], ["O", 0.8219, 0.5702, 0.9045], ["Y", 0.8041, 0.0077, 0.9402], ["O", 0.307, 0.1352, 0.6352], ["Al", 0.1855, 0.9606, 0.8292], ["O", 0.9788, 0.0092, 0.962], ["O", 0.7089, 0.6468, 0.7517], ["Al", 0.5856, 0.7744, 0.895], ["Y", 0.2459, 0.7764, 0.7266], ["Al", 0.2782, 0.1084, 0.7657], ["N", 0.0955, 0.0595, 0.7578], ["Al", 0.0162, 0.3668, 0.9499], ["N", 0.8347, 0.6432, 0.6359], ["O", 0.6775, 0.8048, 0.9274], ["O", 0.843, 0.4612, 0.7392], ["O", 0.8569, 0.3273, 0.8043], ["O", 0.933, 0.2576, 0.7067], ["Al", 0.0798, 0.511, 0.8804], ["O", 0.4798, 0.0149, 0.6316], ["Al", 0.8464, 0.7445, 0.8177], ["O", 0.539, 0.9162, 0.8367], ["Y", 0.082, 0.6411, 0.8045], ["O", 0.8155, 0.6221, 0.6947], ["N", 0.2381, 0.4131, 0.7388], ["Al", 0.2774, 0.4154, 0.8505], ["Al", 0.7955, 0.1518, 0.7912], ["O", 0.2409, 0.5001, 0.8795], ["O", 0.6049, 0.0355, 0.6931], ["Al", 0.2905, 0.415, 0.7017], ["N", 0.053, 0.5052, 0.8416], ["O", 0.8561, 0.2159, 0.9631], ["N", 0.5534, 0.2028, 0.836], ["Al", 0.0744, 0.9073, 0.7387], ["O", 0.1981, 0.0379, 0.8631], ["O", 0.1849, 0.831, 0.6299], ["N", 0.0047, 0.0198, 0.6388], ["Al", 0.329, 0.5927, 0.7537], ["N", 0.6603, 0.3321, 0.9583], ["N", 0.0087, 0.4083, 0.9134], ["Y", 0.6431, 0.8189, 0.7631], ["N", 0.4365, 0.7518, 0.7325], ["O", 0.7201, 0.8766, 0.8693], ["N", 0.02, 0.5029, 0.6326], ["Al", 0.8894, 0.2403, 0.898], ["O", 0.8261, 0.1839, 0.6343], ["Al", 0.8537, 0.4911, 0.6412], ["O", 0.2646, 0.9694, 0.742], ["O", 0.9822, 0.8541, 0.898], ["Y", 0.3346, 0.7303, 0.8534], ["O", 0.6838, 0.3572, 0.6297], ["Y", 0.7415, 0.424, 0.8259], ["Y", 0.39, 0.9402, 0.9307], ["Al", 0.3368, 0.178, 0.8802], ["O", 0.1612, 0.3536, 0.9602], ["O", 0.297, 0.9258, 0.6814], ["Y", 0.0321, 0.4092, 0.7425], ["O", 0.473, 0.4877, 0.633], ["Y", 0.5975, 0.0922, 0.8705], ["Y", 0.3515, 0.1446, 0.7027], ["Al", 0.957, 0.3075, 0.8343], ["O", 0.72, 0.1483, 0.9139], ["O", 0.5353, 0.2661, 0.6817], ["N", 0.4808, 0.4655, 0.9559], ["N", 0.8488, 0.0829, 0.8211], ["Al", 0.3274, 0.5028, 0.6427], ["O", 0.1831, 0.6112, 0.7655], ["Al", 0.7001, 0.9093, 0.8324], ["Y", 0.5756, 0.8267, 0.6943], ["Y", 0.1883, 0.67, 0.6582], ["O", 0.0197, 0.5062, 0.9672], ["O", 0.5074, 0.5907, 0.8989], ["O", 0.4338, 0.1059, 0.897], ["Y", 0.5032, 0.4546, 0.7515], ["O", 0.1153, 0.2861, 0.8351], ["Y", 0.9957, 0.6307, 0.9355], ["Al", 0.4369, 0.271, 0.823], ["O", 0.3699, 0.3167, 0.8548], ["Al", 0.1704, 0.1672, 0.6479], ["O", 0.029, 0.9361, 0.705], ["O", 0.4673, 0.4585, 0.7046], ["Al", 0.3169, 0.9817, 0.6453], ["N", 0.1802, 0.8345, 0.9531], ["O", 0.9213, 0.1989, 0.7625], ["O", 0.096, 0.6785, 0.8885], ["Al", 0.6857, 0.1896, 0.9485], ["O", 0.185, 0.3264, 0.6312], ["N", 0.6292, 0.0329, 0.7738], ["Y", 0.0495, 0.1124, 0.8006], ["O", 0.6709, 0.7408, 0.6697], ["O", 0.4578, 0.6042, 0.777], ["Al", 0.9397, 0.6927, 0.8802], ["Al", 0.4843, 0.3011, 0.9533], ["O", 0.8362, 0.4003, 0.6751], ["O", 0.2642, 0.2267, 0.9083], ["Al", 0.5281, 0.5891, 0.8106], ["Y", 0.6794, 0.6059, 0.9296], ["O", 0.8481, 0.6434, 0.8478], ["Y", 0.0021, 0.3267, 0.6613], ["N", 0.3349, 0.1347, 0.9593], ["N", 0.2976, 0.1139, 0.804], ["N", 0.5679, 0.0068, 0.9603], ["Y", 0.8935, 0.8188, 0.6665], ["O", 0.8669, 0.6158, 0.7946], ["O", 0.0198, 0.7393, 0.7489], ["N", 0.2462, 0.5059, 0.6757], ["O", 0.464, 0.8408, 0.8937], ["N", 0.251, 0.8354, 0.8239], ["Al", 0.8457, 0.6128, 0.7564], ["Y", 0.6461, 0.1806, 0.6582], ["Y", 0.999, 0.1078, 0.7219], ["Y", 0.9692, 0.9959, 0.8685], ["O", 0.0766, 0.6024, 0.7028], ["O", 0.8354, 0.2499, 0.8639], ["N", 0.6893, 0.7636, 0.8108], ["Y", 0.1375, 0.0195, 0.9344], ["Al", 0.8909, 0.5247, 0.7032], ["O", 0.2023, 0.2252, 0.6856], ["Y", 0.3122, 0.4333, 0.9209], ["O", 0.944, 0.1158, 0.9043], ["N", 0.5519, 0.4373, 0.8051]]}, "structure_after_r2scan": {"lattice_angstrom": [[9.567, 5.524, 0.0], [-9.567, 5.524, 0.0], [0.0, 0.0, 47.3]], "sites_fractional": [["Ga", 0.0061, 0.5002, 0.5933], ["Ga", 0.1615, 0.8296, 0.5914], ["Ga", 0.9967, 0.9967, 0.5989], ["Ga", 0.1634, 0.3273, 0.5909], ["Ga", 0.3324, 0.6672, 0.5908], ["Ga", 0.3295, 0.1633, 0.5935], ["Ga", 0.4972, 0.497, 0.5942], ["Ga", 0.6666, 0.8325, 0.5872], ["Ga", 0.4971, 0.0029, 0.5928], ["Ga", 0.6684, 0.3364, 0.5913], ["Ga", 0.8354, 0.6645, 0.597], ["Ga", 0.8316, 0.1681, 0.596], ["N", 0.1677, 0.6671, 0.578], ["N", 0.3307, 0.9998, 0.5789], ["N", 0.1636, 0.1608, 0.5799], ["N", 0.3319, 0.4975, 0.579], ["N", 0.5008, 0.8368, 0.5795], ["N", 0.4962, 0.3309, 0.5802], ["N", 0.6649, 0.6636, 0.5807], ["N", 0.8333, 0.0015, 0.5812], ["N", 0.666, 0.1659, 0.5798], ["N", 0.8376, 0.5016, 0.5789], ["N", 0.9954, 0.8334, 0.5806], ["N", 0.998, 0.3289, 0.5795], ["Ga", 0.1657, 0.6664, 0.5376], ["Ga", 0.3327, 0.0003, 0.5381], ["Ga", 0.1659, 0.1647, 0.5388], ["Ga", 0.3332, 0.4991, 0.5381], ["Ga", 0.4993, 0.8344, 0.5376], ["Ga", 0.4989, 0.3325, 0.5386], ["Ga", 0.6672, 0.6644, 0.5385], ["Ga", 0.8363, 0.0029, 0.5389], ["Ga", 0.6674, 0.1668, 0.5387], ["Ga", 0.8349, 0.5013, 0.5386], ["Ga", 0.9984, 0.8336, 0.5395], ["Ga", 0.9992, 0.333, 0.5385], ["N", 0.0, 0.5, 0.5247], ["N", 0.1667, 0.8333, 0.5247], ["N", 0.0, 0.0, 0.5247], ["N", 0.1667, 0.3333, 0.5247], ["N", 0.3333, 0.6667, 0.5247], ["N", 0.3333, 0.1667, 0.5247], ["N", 0.5, 0.5, 0.5247], ["N", 0.6667, 0.8333, 0.5247], ["N", 0.5, 0.0, 0.5247], ["N", 0.6667, 0.3333, 0.5247], ["N", 0.8333, 0.6667, 0.5247], ["N", 0.8333, 0.1667, 0.5247], ["Ga", 0.0, 0.5, 0.4834], ["Ga", 0.1667, 0.8333, 0.4834], ["Ga", 0.0, 0.0, 0.4834], ["Ga", 0.1667, 0.3333, 0.4834], ["Ga", 0.3333, 0.6667, 0.4834], ["Ga", 0.3333, 0.1667, 0.4834], ["Ga", 0.5, 0.5, 0.4834], ["Ga", 0.6667, 0.8333, 0.4834], ["Ga", 0.5, 0.0, 0.4834], ["Ga", 0.6667, 0.3333, 0.4834], ["Ga", 0.8333, 0.6667, 0.4834], ["Ga", 0.8333, 0.1667, 0.4834], ["N", 0.1667, 0.6667, 0.4698], ["N", 0.3333, 1.0, 0.4698], ["N", 0.1667, 0.1667, 0.4698], ["N", 0.3333, 0.5, 0.4698], ["N", 0.5, 0.8333, 0.4698], ["N", 0.5, 0.3333, 0.4698], ["N", 0.6667, 0.6667, 0.4698], ["N", 0.8333, 1.0, 0.4698], ["N", 0.6667, 0.1667, 0.4698], ["N", 0.8333, 0.5, 0.4698], ["N", 0.0, 0.8333, 0.4698], ["N", 1.0, 0.3333, 0.4698], ["Ga", 0.1667, 0.6667, 0.4285], ["Ga", 0.3333, 1.0, 0.4285], ["Ga", 0.1667, 0.1667, 0.4285], ["Ga", 0.3333, 0.5, 0.4285], ["Ga", 0.5, 0.8333, 0.4285], ["Ga", 0.5, 0.3333, 0.4285], ["Ga", 0.6667, 0.6667, 0.4285], ["Ga", 0.8333, 1.0, 0.4285], ["Ga", 0.6667, 0.1667, 0.4285], ["Ga", 0.8333, 0.5, 0.4285], ["Ga", 0.0, 0.8333, 0.4285], ["Ga", 1.0, 0.3333, 0.4285], ["N", 0.0, 0.5, 0.4149], ["N", 0.1667, 0.8333, 0.4149], ["N", 0.0, 0.0, 0.4149], ["N", 0.1667, 0.3333, 0.4149], ["N", 0.3333, 0.6667, 0.4149], ["N", 0.3333, 0.1667, 0.4149], ["N", 0.5, 0.5, 0.4149], ["N", 0.6667, 0.8333, 0.4149], ["N", 0.5, 0.0, 0.4149], ["N", 0.6667, 0.3333, 0.4149], ["N", 0.8333, 0.6667, 0.4149], ["N", 0.8333, 0.1667, 0.4149], ["Ga", 0.0, 0.5, 0.3736], ["Ga", 0.1667, 0.8333, 0.3736], ["Ga", 0.0, 0.0, 0.3736], ["Ga", 0.1667, 0.3333, 0.3736], ["Ga", 0.3333, 0.6667, 0.3736], ["Ga", 0.3333, 0.1667, 0.3736], ["Ga", 0.5, 0.5, 0.3736], ["Ga", 0.6667, 0.8333, 0.3736], ["Ga", 0.5, 0.0, 0.3736], ["Ga", 0.6667, 0.3333, 0.3736], ["Ga", 0.8333, 0.6667, 0.3736], ["Ga", 0.8333, 0.1667, 0.3736], ["N", 0.1667, 0.6667, 0.36], ["N", 0.3333, 1.0, 0.36], ["N", 0.1667, 0.1667, 0.36], ["N", 0.3333, 0.5, 0.36], ["N", 0.5, 0.8333, 0.36], ["N", 0.5, 0.3333, 0.36], ["N", 0.6667, 0.6667, 0.36], ["N", 0.8333, 1.0, 0.36], ["N", 0.6667, 0.1667, 0.36], ["N", 0.8333, 0.5, 0.36], ["N", 0.0, 0.8333, 0.36], ["N", 1.0, 0.3333, 0.36], ["H", 0.3333, 1.0, 0.3385], ["H", 0.1667, 0.1667, 0.3385], ["H", 0.3333, 0.5, 0.3385], ["H", 0.5, 0.8333, 0.3385], ["H", 0.6667, 0.6667, 0.3385], ["H", 0.6667, 0.1667, 0.3385], ["H", 0.8333, 0.5, 0.3385], ["H", 0.0, 0.8333, 0.3385], ["H", 1.0, 0.3333, 0.3385], ["Ga", 0.0006, 0.5029, 0.0047], ["Ga", 0.174, 0.8382, 0.9932], ["Ga", 0.0016, 0.0007, 0.9997], ["Ga", 0.1696, 0.3337, 0.9989], ["Ga", 0.3305, 0.6656, 0.0074], ["Ga", 0.3309, 0.1549, 0.9983], ["Ga", 0.4964, 0.4936, 0.9953], ["Ga", 0.6649, 0.8316, 0.0064], ["Ga", 0.5085, 0.0053, 0.9975], ["Ga", 0.6682, 0.3384, 0.9983], ["Ga", 0.8395, 0.6703, 0.9987], ["Ga", 0.8362, 0.1759, 0.0029], ["N", 0.1688, 0.6735, 0.0143], ["N", 0.3374, 0.9935, 0.013], ["N", 0.168, 0.1676, 0.0129], ["N", 0.336, 0.5003, 0.0129], ["N", 0.4993, 0.833, 0.0142], ["N", 0.4975, 0.332, 0.0129], ["N", 0.6652, 0.6637, 0.012], ["N", 0.8321, 0.0022, 0.0131], ["N", 0.6696, 0.1725, 0.0144], ["N", 0.8322, 0.5026, 0.0144], ["N", 0.0062, 0.8368, 0.0124], ["N", 0.0063, 0.3354, 0.0152], ["Ga", 0.1658, 0.6696, 0.0556], ["Ga", 0.3331, 0.9985, 0.0536], ["Ga", 0.168, 0.167, 0.0541], ["Ga", 0.3341, 0.4976, 0.0549], ["Ga", 0.4999, 0.8356, 0.0562], ["Ga", 0.4994, 0.3322, 0.0537], ["Ga", 0.6662, 0.6632, 0.0545], ["Ga", 0.8353, 0.0018, 0.0555], ["Ga", 0.6658, 0.168, 0.0549], ["Ga", 0.8311, 0.4994, 0.055], ["Ga", 0.0021, 0.8336, 0.0536], ["Ga", 0.0016, 0.3335, 0.0557], ["N", 0.0, 0.5, 0.0684], ["N", 0.1667, 0.8333, 0.0684], ["N", 0.0, 0.0, 0.0684], ["N", 0.1667, 0.3333, 0.0684], ["N", 0.3333, 0.6667, 0.0684], ["N", 0.3333, 0.1667, 0.0684], ["N", 0.5, 0.5, 0.0684], ["N", 0.6667, 0.8333, 0.0684], ["N", 0.5, 0.0, 0.0684], ["N", 0.6667, 0.3333, 0.0684], ["N", 0.8333, 0.6667, 0.0684], ["N", 0.8333, 0.1667, 0.0684], ["Ga", 0.0, 0.5, 0.1098], ["Ga", 0.1667, 0.8333, 0.1098], ["Ga", 0.0, 0.0, 0.1098], ["Ga", 0.1667, 0.3333, 0.1098], ["Ga", 0.3333, 0.6667, 0.1098], ["Ga", 0.3333, 0.1667, 0.1098], ["Ga", 0.5, 0.5, 0.1098], ["Ga", 0.6667, 0.8333, 0.1098], ["Ga", 0.5, 0.0, 0.1098], ["Ga", 0.6667, 0.3333, 0.1098], ["Ga", 0.8333, 0.6667, 0.1098], ["Ga", 0.8333, 0.1667, 0.1098], ["N", 0.1667, 0.6667, 0.1234], ["N", 0.3333, 1.0, 0.1234], ["N", 0.1667, 0.1667, 0.1234], ["N", 0.3333, 0.5, 0.1234], ["N", 0.5, 0.8333, 0.1234], ["N", 0.5, 0.3333, 0.1234], ["N", 0.6667, 0.6667, 0.1234], ["N", 0.8333, 1.0, 0.1234], ["N", 0.6667, 0.1667, 0.1234], ["N", 0.8333, 0.5, 0.1234], ["N", 0.0, 0.8333, 0.1234], ["N", 1.0, 0.3333, 0.1234], ["Ga", 0.1667, 0.6667, 0.1647], ["Ga", 0.3333, 1.0, 0.1647], ["Ga", 0.1667, 0.1667, 0.1647], ["Ga", 0.3333, 0.5, 0.1647], ["Ga", 0.5, 0.8333, 0.1647], ["Ga", 0.5, 0.3333, 0.1647], ["Ga", 0.6667, 0.6667, 0.1647], ["Ga", 0.8333, 1.0, 0.1647], ["Ga", 0.6667, 0.1667, 0.1647], ["Ga", 0.8333, 0.5, 0.1647], ["Ga", 0.0, 0.8333, 0.1647], ["Ga", 1.0, 0.3333, 0.1647], ["N", 0.0, 0.5, 0.1783], ["N", 0.1667, 0.8333, 0.1783], ["N", 0.0, 0.0, 0.1783], ["N", 0.1667, 0.3333, 0.1783], ["N", 0.3333, 0.6667, 0.1783], ["N", 0.3333, 0.1667, 0.1783], ["N", 0.5, 0.5, 0.1783], ["N", 0.6667, 0.8333, 0.1783], ["N", 0.5, 0.0, 0.1783], ["N", 0.6667, 0.3333, 0.1783], ["N", 0.8333, 0.6667, 0.1783], ["N", 0.8333, 0.1667, 0.1783], ["Ga", 0.0, 0.5, 0.2196], ["Ga", 0.1667, 0.8333, 0.2196], ["Ga", 0.0, 0.0, 0.2196], ["Ga", 0.1667, 0.3333, 0.2196], ["Ga", 0.3333, 0.6667, 0.2196], ["Ga", 0.3333, 0.1667, 0.2196], ["Ga", 0.5, 0.5, 0.2196], ["Ga", 0.6667, 0.8333, 0.2196], ["Ga", 0.5, 0.0, 0.2196], ["Ga", 0.6667, 0.3333, 0.2196], ["Ga", 0.8333, 0.6667, 0.2196], ["Ga", 0.8333, 0.1667, 0.2196], ["N", 0.1667, 0.6667, 0.2332], ["N", 0.3333, 1.0, 0.2332], ["N", 0.1667, 0.1667, 0.2332], ["N", 0.3333, 0.5, 0.2332], ["N", 0.5, 0.8333, 0.2332], ["N", 0.5, 0.3333, 0.2332], ["N", 0.6667, 0.6667, 0.2332], ["N", 0.8333, 1.0, 0.2332], ["N", 0.6667, 0.1667, 0.2332], ["N", 0.8333, 0.5, 0.2332], ["N", 0.0, 0.8333, 0.2332], ["N", 1.0, 0.3333, 0.2332], ["H", 0.3333, 1.0, 0.2547], ["H", 0.1667, 0.1667, 0.2547], ["H", 0.3333, 0.5, 0.2547], ["H", 0.5, 0.8333, 0.2547], ["H", 0.6667, 0.6667, 0.2547], ["H", 0.6667, 0.1667, 0.2547], ["H", 0.8333, 0.5, 0.2547], ["H", 0.0, 0.8333, 0.2547], ["H", 1.0, 0.3333, 0.2547], ["Y", 0.6101, 0.5027, 0.6696], ["O", 0.3407, 0.6575, 0.6291], ["Y", 0.4617, 0.0182, 0.8051], ["O", 0.7544, 0.9507, 0.7254], ["Y", 0.7114, 0.1277, 0.7313], ["O", 0.4193, 0.2332, 0.7463], ["O", 0.3914, 0.578, 0.8333], ["O", 0.8444, 0.6715, 0.9606], ["N", 0.0, 0.9126, 0.8228], ["O", 0.8171, 0.5691, 0.9044], ["Y", 0.8076, 0.0102, 0.939], ["O", 0.3007, 0.134, 0.6348], ["Al", 0.1841, 0.9633, 0.8294], ["O", 0.981, 0.0099, 0.9614], ["O", 0.7042, 0.6453, 0.7513], ["Al", 0.5815, 0.7765, 0.8956], ["Y", 0.241, 0.7741, 0.7272], ["Al", 0.277, 0.1076, 0.7658], ["N", 0.0952, 0.0604, 0.7575], ["Al", 0.0144, 0.3686, 0.9495], ["N", 0.8306, 0.6421, 0.636], ["O", 0.6724, 0.8064, 0.9282], ["O", 0.8408, 0.4616, 0.7394], ["O", 0.8566, 0.3258, 0.8036], ["O", 0.9288, 0.2594, 0.708], ["Al", 0.0775, 0.5133, 0.8801], ["O", 0.4772, 0.0168, 0.6315], ["Al", 0.8425, 0.7441, 0.8175], ["O", 0.5379, 0.9199, 0.837], ["Y", 0.0804, 0.6485, 0.8047], ["O", 0.8098, 0.6167, 0.6945], ["N", 0.2307, 0.4121, 0.7391], ["Al", 0.2755, 0.4181, 0.8501], ["Al", 0.7936, 0.1476, 0.7919], ["O", 0.237, 0.4997, 0.8794], ["O", 0.6021, 0.0371, 0.6936], ["Al", 0.2825, 0.4126, 0.7021], ["N", 0.0523, 0.51, 0.8413], ["O", 0.856, 0.216, 0.9629], ["N", 0.5514, 0.2062, 0.8364], ["Al", 0.0726, 0.9079, 0.7384], ["O", 0.195, 0.0413, 0.8632], ["O", 0.1851, 0.8316, 0.6297], ["N", 0.9995, 0.0127, 0.6384], ["Al", 0.3235, 0.5908, 0.7539], ["N", 0.6557, 0.328, 0.9581], ["N", 0.0067, 0.4104, 0.9132], ["Y", 0.637, 0.817, 0.7632], ["N", 0.4313, 0.7482, 0.7323], ["O", 0.7154, 0.877, 0.8698], ["N", 0.0167, 0.5027, 0.6329], ["Al", 0.8896, 0.2422, 0.8974], ["O", 0.8245, 0.1824, 0.6347], ["Al", 0.8502, 0.4907, 0.6418], ["O", 0.2626, 0.9689, 0.742], ["O", 0.9756, 0.8537, 0.8976], ["Y", 0.3335, 0.7324, 0.8531], ["O", 0.6829, 0.3558, 0.6296], ["Y", 0.7395, 0.4243, 0.8252], ["Y", 0.389, 0.9423, 0.9304], ["Al", 0.3362, 0.1815, 0.8798], ["O", 0.1602, 0.357, 0.9601], ["O", 0.2937, 0.9305, 0.6814], ["Y", 0.0243, 0.4044, 0.7452], ["O", 0.468, 0.4861, 0.633], ["Y", 0.5974, 0.0965, 0.8702], ["Y", 0.3485, 0.149, 0.7031], ["Al", 0.9583, 0.3134, 0.8339], ["O", 0.7212, 0.1488, 0.9138], ["O", 0.5285, 0.2634, 0.6806], ["N", 0.4785, 0.4642, 0.9555], ["N", 0.8477, 0.0812, 0.8221], ["Al", 0.322, 0.4999, 0.6429], ["O", 0.1799, 0.6122, 0.7661], ["Al", 0.6961, 0.9091, 0.8327], ["Y", 0.5727, 0.8284, 0.6947], ["Y", 0.1862, 0.6705, 0.6584], ["O", 0.0171, 0.5069, 0.9669], ["O", 0.5049, 0.5932, 0.899], ["O", 0.432, 0.1087, 0.897], ["Y", 0.4988, 0.4537, 0.7521], ["O", 0.1149, 0.2913, 0.834], ["Y", 0.9928, 0.631, 0.935], ["Al", 0.4346, 0.2736, 0.8229], ["O", 0.3672, 0.3195, 0.8547], ["Al", 0.1624, 0.1634, 0.648], ["O", 0.0232, 0.9343, 0.705], ["O", 0.4561, 0.4464, 0.7046], ["Al", 0.314, 0.9832, 0.6455], ["N", 0.1793, 0.8329, 0.9529], ["O", 0.9195, 0.1912, 0.7634], ["O", 0.0905, 0.6784, 0.8886], ["Al", 0.6847, 0.1879, 0.9483], ["O", 0.1798, 0.3235, 0.6311], ["N", 0.6269, 0.0319, 0.7743], ["Y", 0.048, 0.113, 0.8001], ["O", 0.6625, 0.7362, 0.6701], ["O", 0.4524, 0.6036, 0.7773], ["Al", 0.9341, 0.692, 0.88], ["Al", 0.4804, 0.2991, 0.9523], ["O", 0.8318, 0.3977, 0.6754], ["O", 0.2684, 0.2318, 0.9085], ["Al", 0.5259, 0.59, 0.8106], ["Y", 0.6765, 0.6083, 0.9291], ["O", 0.8428, 0.6426, 0.8478], ["Y", 0.9987, 0.3282, 0.6625], ["N", 0.333, 0.1319, 0.9591], ["N", 0.2956, 0.1158, 0.8041], ["N", 0.567, 0.0055, 0.9602], ["Y", 0.8858, 0.8155, 0.6672], ["O", 0.8625, 0.6163, 0.7944], ["O", 0.0168, 0.7397, 0.7489], ["N", 0.2416, 0.5045, 0.6757], ["O", 0.4591, 0.8406, 0.8941], ["N", 0.2514, 0.8394, 0.8241], ["Al", 0.8424, 0.6133, 0.7563], ["Y", 0.6433, 0.1798, 0.6586], ["Y", 0.9937, 0.1058, 0.7222], ["Y", 0.9647, 0.9962, 0.8671], ["O", 0.0733, 0.604, 0.7019], ["O", 0.8364, 0.2549, 0.8635], ["N", 0.6866, 0.7646, 0.8109], ["Y", 0.1375, 0.021, 0.933], ["Al", 0.888, 0.5225, 0.7034], ["O", 0.1917, 0.2223, 0.6854], ["Y", 0.309, 0.436, 0.9204], ["O", 0.9465, 0.1194, 0.9035], ["N", 0.549, 0.4377, 0.8046]]}, "definitions": "The barrier for holes is the channel's valence edge less the insulator's, and that for electrons is the insulator's conduction edge less the channel's. By our own rule, the glass's valence edge passes over one filled level for every 20 anions, which in oxides usually puts it 0.2 to 0.7 eV under the highest, and with nitrogen can put it further. Its conduction edge passes over up to as many empty levels that are spread over fewer than ten atoms.", "run_times": ["r²SCAN and HSE06 on the channel's crystal (4 atoms): 11 s on 16 vCPUs (Intel Xeon).", "melt, quench and vibrations of the glass with PET-MAD, 6 runs (115 atoms): 1,921 to 2,009 s each on 4 vCPUs (AMD EPYC).", "r²SCAN relaxation of the glass in the DFT code, 6 runs (115 atoms): 174 to 1,419 s each on 16 vCPUs (Intel Xeon).", "levels of the glass in the DFT code, once with HSE06 and twice with dielectric-dependent PBE0, 6 runs (115 atoms): 298 to 704 s each on 16 vCPUs (Intel Xeon).", "melt and quench of the insulator on the channel with PET-MAD, 10 runs (296 atoms): 566 to 2,325 s each on 16 vCPUs (AMD EPYC, Intel Xeon).", "r²SCAN relaxation of the stack in the DFT code, 10 runs (386 atoms): 431 to 2,067 s each on 16 vCPUs (Intel Xeon)."]}